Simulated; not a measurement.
{"formula": "La8CoRhPt2", "space_group": "P2/m", "property": "relaxed structure and formation energy", "method": {"name": "r²SCAN", "program": "our DFT code", "known_error": "On alloys and other crystals with few anions or none in our tests, it missed measured formation enthalpies by 0.05 eV per atom and volumes by 1.5% on average. Its competing phases and elements may have used any of our builds. Put on one zero, their energies agreed within 0.13 meV per atom in nine of ten, but about one magnetic run in fifty ended in another state."}, "notes": ["A learned potential took the relaxation's first steps, and DFT finished it. No distortion of lower symmetry was looked for, except any that an order of spins or orbitals brings, so the crystal may be unstable against one.", "The values with spin–orbit coupling rest on a further run, with no atom moved. All the others leave it out. In our tests on six compounds, our DFT code and VASP differed by 0.01 eV per atom on average in the coupling's effect on the formation energy.", "The hull is built from a list of measured and predicted phases of these elements, in the same method. Most of those were relaxed by a learned potential and then loosely by DFT, which in a few left the potential's cell as it was.", "In our tests the cohesive energies of 22 transition metals missed by 0.4 eV per atom on average, and a compound carries its elements' errors in proportion.", "The states at the Fermi level are averaged over about 0.1 eV.", "A label such as La1 counts that element's sites, in the structure's order.", "The formation energy is relative to double hcp La, ferromagnetic fcc Co (lower in r²SCAN than its usual form), fcc Rh and fcc Pt.", "Our list of phases has no other structure of this formula, so none was compared.", "r²SCAN puts the magnetic metals Cr, Fe and Co too low in energy beside many of their compounds, so one that has been made can seem unstable, most of all where that element is among its competing phases. In our tests, the formation energies of CoSb, Co₂P, Zr₂Co, HfCo₂, FeGe, FeSi and Cr₃Si lay about 0.1 to 0.2 eV per atom above measured ones, but those of Pt's alloys with Cr or Fe (CrPt₃, FePt, FePt₃ and Fe₃Pt) lay about as far below."], "values": {"formation_energy_eV_per_atom": -0.554, "energy_above_hull_meV_per_atom": 86, "cohesive_energy_eV_per_atom": 4.97, "band_gap_eV": 0.0, "states_at_fermi_level_per_eV_per_atom": 0.72, "unenhanced_sommerfeld_coefficient_mJ_per_K2_per_mol_of_atoms": 1.69, "density_g_per_cm3": 7.11, "volume_Å3_per_atom": 32.37, "magnetic_order": "none", "formation_energy_with_spin_orbit_eV_per_atom": -0.543, "band_gap_with_spin_orbit_eV": 0.0, "states_at_fermi_level_with_spin_orbit_per_eV_per_atom": 0.72, "dimensions_of_bonding": 3, "is_polar": false, "nearest_neighbours_Å": {"La–Co": 2.74, "La–Rh": 2.86, "La–Pt": 2.87}, "neighbours": {"La1": "2 Pt at 2.89 Å, 1 Co at 2.93 Å and 6 La at 3.83 to 3.87 Å", "La2": "2 Pt at 2.87 Å, 1 Rh at 2.98 Å and 6 La at 3.78 to 3.97 Å", "La3": "1 Co at 2.74 Å, 1 Rh at 2.86 Å, 1 Pt at 3.12 Å and 5 La at 3.55 to 3.97 Å", "Co": "6 La (4 at 2.74 and 2 at 2.93 Å) [octahedron, angles 81 to 99°]", "Rh": "6 La (4 at 2.86 and 2 at 2.98 Å) [octahedron, angles 77 to 103°]", "Pt": "6 La (2 at 2.87, 2 at 2.89 and 2 at 3.12 Å) [octahedron, angles 80 to 101°]"}, "lowest_mixture_of_other_formulas": [{"formula": "La7Pt3", "space_group": "P6_3mc", "share_of_atoms": 0.556, "formation_energy_eV_per_atom": -0.844, "structure_is_from": "the Materials Project"}, {"formula": "La7Rh3", "space_group": "P6_3mc", "share_of_atoms": 0.278, "formation_energy_eV_per_atom": -0.572, "structure_is_from": "the Materials Project"}, {"formula": "LaCo", "space_group": "P6_3/mmc", "share_of_atoms": 0.167, "formation_energy_eV_per_atom": -0.07, "structure_is_from": "our own calculations"}], "energy_above_that_mixture_meV_per_atom": 86}, "structure": {"cell": {"a": 6.458, "b": 8.645, "c": 6.961, "beta": 91.27}, "sites": [["La", "2m", 0.3718, 0, 0.2487], ["La", "2n", 0.3807, 0.5, 0.2495], ["La", "4o", 0.1261, 0.2408, 0.776], ["Co", "1a", 0, 0, 0], ["Rh", "1b", 0, 0.5, 0], ["Pt", "2l", 0.5, 0.2498, 0.5]], "relaxed_in": "r²SCAN", "before_relaxation": {"source": "a calculated one from the Alexandria database", "space_group": "P2/m", "cell": {"a": 6.767, "b": 8.488, "c": 6.898, "beta": 90.69}, "sites": [["La", "2m", 0.3435, 0, 0.2505], ["La", "2n", 0.3526, 0.5, 0.2515], ["La", "4o", 0.149, 0.2404, 0.7754], ["Co", "1a", 0, 0, 0], ["Rh", "1b", 0, 0.5, 0], ["Pt", "2l", 0.5, 0.2491, 0.5]]}}, "notes_on_the_results": {"notes": ["No lower state came from starting with parallel or opposed spins. The first, coarse run had moments, which died in the relaxation."]}, "run_times": {"relaxation_and_ground_state": ["The learned potential PET-OMat, first guess at the structure, which DFT may not use (12 atoms): 9 s on 4 vCPUs (AMD EPYC).", "Our DFT code, r²SCAN single point, 2 runs (12 atoms): 49 s (108 k-points, light settings) and 2.9 min (36 k-points, spin-polarised) on 4 vCPUs (Intel Xeon).", "Our DFT code, r²SCAN single point, 10 runs (12 atoms): from 12 s (224 k-points) to 49 s (108 k-points, spin-polarised, light settings) on 16 vCPUs, summing to 4.5 min.", "Our DFT code, r²SCAN relaxation, 2 runs (12 atoms, 96 k-points, spin-polarised, 9 steps): 66 s to 2.2 min each on 16 vCPUs.", "Our DFT code, r²SCAN single point with band energies (12 atoms, 108 k-points, bands at 204 k-points): 40 s on 16 vCPUs (Intel Xeon).", "Our DFT code, r²SCAN single point with density of states (12 atoms, 54 k-points, 432-point k-mesh for the density of states): 23 s on 16 vCPUs (Intel Xeon).", "Our DFT code, r²SCAN+SOC single point with density of states (12 atoms, 54 k-points, 432-point k-mesh for the density of states): 1.9 min on 16 vCPUs (Intel Xeon).", "Together these used 3.1 vCPU-hours."]}}